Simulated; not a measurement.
{"material": "amorphous SiO₂/largely crystalline HfO₂ with an oxide layer of 75% Lu and 25% Rb", "family": "dipole layers between amorphous silica and largely crystalline hafnia", "design": {"dopant": "Rb", "codopant": "Lu", "share": 75}, "added_cations_1e14_per_cm2": {"Lu": 5.44, "Rb": 1.81}, "method": "Learned potentials made this structure. NEP89 quenched the two films, and PET-MAD relaxed them, and then, with every mass set to 25 u, melted the middle of the stack at 5000 K, held it at 3200 K for 4.5 ps, cooled it to 1400 K in 9 ps and then to 100 K, and relaxed it. r²SCAN at 500 eV (PAW, Γ point, dipole correction) then relaxed it for up to 12 steps, towards 0.12 eV/Å. Atoms tagged 0 stayed where the potentials put them, and those tagged 2 moved as one body. The undoped stacks' and crystalline oxides' values were calculated beforehand in the DFT code, with the same PAW files. A threshold shift is the vacuum step of a blank, which is the same stack with a layer of HfO₂, less this stack's.", "check_against_measurements": "This method missed its check: for six elements, differences between mean shifts were 0.32 V off, where 0.25 was allowed and predicting no change gives 0.44. That supports a large change's direction, and not its size. The other quantities are unchecked. No measured shift was compared for Lu. No measured shift was compared for Rb.", "limits": "There is no silicon channel, gate metal or fixed charge, and the layer was put at the interface by hand. The potentials have no explicit long-range electrostatics. PET-MAD's energies favour large dipoles more than r²SCAN's do, so it probably exaggerates differences between layers. The slab's free faces can set its gap. The melt's height is fixed by an assumed volume for each oxide, which the added thickness mostly repeats.", "note": "This is one small glass. Its step scatters from glass to glass by 0.6 to 1.2 V, depending on the layer, so only the mean of many is a prediction. A state's shares are as the DFT code divides it among the atoms, and another division would give other shares.", "zero_of_the_shifts": "The blank only adds HfO₂ to HfO₂, which should shift nothing, yet its vacuum step lies 0.26 ± 0.05 V from that of the stack with no layer, for an unknown cause. So the zero of these shifts is unsure by about that much, and those from the blank were mostly more negative than the measured ones.", "threshold_shift_of_all_cells_V": {"mean": -0.663, "standard_error": 0.092, "cells": 127, "mean_from_the_stack_with_no_layer": -0.401}, "r2SCAN": {"vacuum_step_hafnia_less_silica_eV": -1.827, "slab_gap_eV": 3.036, "highest_filled_state_shares": {"O": 0.94, "Si": 0.05, "Hf": 0.0, "Lu": 0.0, "Rb": 0.0}, "lowest_empty_state_shares": {"O": 0.39, "Si": 0.0, "Hf": 0.61, "Lu": 0.0, "Rb": 0.0}, "threshold_shift_V": 1.031, "largest_force_left_eV_per_angstrom": 0.039, "dopants": {"Lu": {"effective_coordination_number": 5.62, "oxygen_bond_angstrom": 2.216, "share_of_its_oxygens_on_Si": 0.32, "share_of_its_oxygens_on_Hf": 0.71}, "Rb": {"effective_coordination_number": 7.44, "oxygen_bond_angstrom": 3.048, "share_of_its_oxygens_on_Si": 0.94, "share_of_its_oxygens_on_Hf": 0.06}}, "Si_O_Si_bridges": 44, "oxygens_on_one_Si": 9, "O_O_bonds": 0}, "structure_from_the_learned_potentials": {"cell_angstrom": [10.5, 10.5, 29.0], "elements": "O Si O O Si O O O Si O O O Si Si O O Si O O Si Si Si O O O O O O O Si Si O O Si O Si Si O Si O O O O O O O Si O O Si O Si O Si O Si O O O Si O O O Si O O Si Si O O O O O O Hf O O Hf O Hf O Hf O O Hf O O O O O O Hf O O Hf Hf O O Hf O Hf O O O O O O Hf Hf Hf O Hf O Hf Hf O Hf O O O O Hf O O O Hf Hf O O Hf O O O Hf O O Hf O O O Hf O O O O O Lu Rb O O O Rb Lu Lu Lu O O O O O Lu Lu", "tags": "111010011110011110000000011011011100110100001000111110100110100100001011222122221211212122112121111122112111112221121122112212211222121112221221111111111111111111", "positions_angstrom": [[10.441, 8.694, 12.513], [9.384, 9.837, 12.076], [6.045, 6.185, 8.971], [5.727, 4.44, 7.26], [4.778, 6.425, 13.458], [9.86, 3.636, 5.86], [4.069, 10.345, 7.599], [6.169, 9.113, 12.063], [1.514, 9.104, 12.703], [6.877, 3.789, 9.598], [6.175, 6.627, 12.473], [3.89, 1.062, 5.256], [5.192, 7.603, 6.044], [7.193, 2.148, 9.676], [3.417, 5.461, 8.993], [2.786, 7.8, 9.17], [2.038, 6.439, 9.097], [2.062, 2.992, 5.609], [9.553, 6.292, 6.018], [6.739, 4.906, 8.417], [4.602, 10.347, 6.053], [10.162, 10.208, 6.486], [0.714, 2.523, 7.796], [4.682, 3.587, 5.172], [3.867, 2.398, 7.515], [10.441, 3.628, 14.957], [2.174, 1.678, 12.033], [0.279, 1.008, 5.689], [8.707, 2.013, 9.004], [8.437, 8.624, 9.356], [3.622, 2.554, 5.895], [1.458, 5.998, 10.666], [7.457, 4.066, 15.443], [6.16, 7.79, 11.204], [6.201, 0.14, 6.221], [4.479, 6.776, 8.888], [2.103, 6.215, 12.189], [0.557, 1.873, 10.179], [4.22, 1.172, 8.541], [3.263, 1.071, 9.793], [7.399, 4.626, 5.284], [4.439, 8.884, 5.346], [8.222, 4.952, 7.731], [5.248, 6.187, 5.25], [5.796, 1.47, 9.023], [1.017, 6.368, 7.726], [5.783, 4.693, 5.667], [9.318, 7.638, 8.354], [1.223, 5.378, 13.267], [0.585, 1.882, 11.772], [4.287, 0.489, 12.203], [3.01, 0.469, 11.261], [10.09, 0.776, 12.295], [8.778, 4.847, 6.184], [7.594, 7.64, 10.375], [7.301, 9.563, 6.724], [8.658, 9.953, 5.945], [2.415, 3.145, 14.269], [3.689, 5.822, 12.361], [10.303, 7.266, 7.11], [7.203, 1.772, 11.221], [10.142, 0.188, 8.04], [4.367, 7.405, 7.414], [1.054, 3.852, 13.831], [7.586, 9.566, 8.326], [0.325, 8.695, 6.456], [10.347, 1.604, 8.807], [0.586, 2.57, 6.181], [0.271, 3.279, 12.458], [6.732, 8.081, 6.321], [6.602, 8.013, 16.311], [4.874, 7.66, 10.284], [8.68, 9.497, 21.814], [5.18, 6.774, 22.013], [1.681, 8.248, 23.399], [10.376, 5.351, 20.065], [3.422, 1.852, 23.822], [10.427, 0.412, 22.292], [5.174, 4.245, 21.816], [10.427, 5.661, 22.299], [3.616, 2.976, 19.482], [5.183, 8.248, 23.403], [3.453, 0.232, 20.097], [6.885, 0.244, 20.137], [6.928, 0.41, 22.3], [6.002, 10.148, 14.726], [6.926, 1.85, 23.828], [5.325, 2.266, 13.982], [10.43, 9.543, 23.766], [1.678, 6.774, 22.011], [5.298, 10.349, 17.916], [8.609, 3.99, 19.724], [1.677, 1.524, 22.007], [2.201, 7.676, 12.804], [8.674, 2.997, 23.404], [10.418, 6.431, 18.261], [8.719, 0.194, 18.166], [4.962, 5.252, 14.532], [5.17, 9.491, 19.747], [6.705, 8.245, 19.54], [1.675, 2.996, 23.4], [6.934, 9.544, 23.776], [10.07, 6.007, 16.376], [6.839, 2.942, 19.512], [3.43, 7.104, 23.822], [3.701, 7.832, 16.98], [5.258, 2.627, 17.105], [5.206, 4.245, 19.68], [10.458, 1.372, 18.531], [5.578, 3.582, 15.356], [10.427, 1.849, 23.824], [3.428, 5.661, 22.298], [8.679, 6.774, 22.012], [1.849, 9.421, 19.699], [1.755, 3.902, 19.616], [8.677, 1.527, 22.01], [9.189, 4.226, 16.312], [1.496, 2.616, 18.012], [3.432, 9.546, 23.774], [10.432, 7.102, 23.827], [10.368, 2.751, 19.996], [8.487, 9.41, 19.677], [5.186, 9.495, 21.818], [5.178, 1.523, 22.014], [9.045, 7.832, 18.634], [8.681, 8.248, 23.4], [6.928, 5.659, 22.301], [5.099, 5.631, 18.2], [1.758, 5.288, 18.144], [3.428, 0.41, 22.297], [6.918, 4.292, 23.777], [1.684, 9.495, 21.813], [10.423, 10.384, 20.138], [5.174, 2.998, 23.402], [6.973, 5.386, 20.213], [1.558, 0.097, 18.152], [4.79, 9.211, 16.091], [8.669, 4.247, 21.819], [6.932, 7.1, 23.828], [1.675, 4.245, 21.817], [3.25, 6.662, 18.455], [10.42, 4.292, 23.773], [3.423, 4.295, 23.774], [3.629, 8.184, 19.767], [4.742, 7.837, 14.238], [8.991, 2.714, 17.729], [6.351, 0.641, 12.792], [4.415, 3.573, 11.067], [8.225, 9.845, 13.17], [1.892, 10.099, 13.863], [8.523, 5.211, 18.127], [9.052, 5.258, 11.326], [3.363, 1.419, 17.887], [7.0, 6.808, 18.042], [6.927, 8.4, 14.156], [1.357, 7.76, 18.737], [3.58, 0.363, 16.02], [9.118, 9.624, 10.463], [2.015, 9.724, 11.248], [3.398, 5.398, 20.208], [3.255, 1.206, 14.122], [6.917, 1.425, 18.073]]}, "structure_after_r2SCAN": {"cell_angstrom": [10.5, 10.5, 29.0], "elements": "O Si O O Si O O O Si O O O Si Si O O Si O O Si Si Si O O O O O O O Si Si O O Si O Si Si O Si O O O O O O O Si O O Si O Si O Si O Si O O O Si O O O Si O O Si Si O O O O O O Hf O O Hf O Hf O Hf O O Hf O O O O O O Hf O O Hf Hf O O Hf O Hf O O O O O O Hf Hf Hf O Hf O Hf Hf O Hf O O O O Hf O O O Hf Hf O O Hf O O O Hf O O Hf O O O Hf O O O O O Lu Rb O O O Rb Lu Lu Lu O O O O O Lu Lu", "tags": "111010011110011110000000011011011100110100001000111110100110100100001011222122221211212122112121111122112111112221121122112212211222121112221221111111111111111111", "positions_angstrom": [[10.438, 8.669, 12.505], [9.382, 9.817, 12.083], [6.055, 6.192, 8.958], [5.727, 4.44, 7.26], [4.754, 6.433, 13.389], [9.86, 3.636, 5.86], [4.069, 10.345, 7.599], [6.192, 9.096, 12.03], [1.521, 9.067, 12.62], [6.868, 3.782, 9.587], [6.179, 6.607, 12.454], [3.89, 1.062, 5.256], [5.192, 7.603, 6.044], [7.202, 2.146, 9.652], [3.439, 5.437, 8.945], [2.8, 7.759, 9.186], [2.057, 6.395, 9.065], [2.062, 2.992, 5.609], [9.553, 6.292, 6.018], [6.739, 4.906, 8.417], [4.602, 10.347, 6.053], [10.162, 10.208, 6.486], [0.714, 2.523, 7.796], [4.682, 3.587, 5.172], [3.867, 2.398, 7.515], [10.438, 3.661, 14.966], [2.163, 1.66, 12.011], [0.279, 1.008, 5.689], [8.702, 2.026, 8.955], [8.44, 8.624, 9.353], [3.622, 2.554, 5.895], [1.465, 5.913, 10.609], [7.371, 4.038, 15.289], [6.181, 7.762, 11.188], [6.201, 0.14, 6.221], [4.479, 6.776, 8.888], [2.116, 6.164, 12.119], [0.505, 1.91, 10.194], [4.22, 1.172, 8.541], [3.211, 1.107, 9.752], [7.399, 4.626, 5.284], [4.439, 8.884, 5.346], [8.222, 4.952, 7.731], [5.248, 6.187, 5.25], [5.79, 1.464, 9.033], [1.017, 6.368, 7.726], [5.783, 4.693, 5.667], [9.318, 7.638, 8.354], [1.256, 5.362, 13.237], [0.571, 1.87, 11.783], [4.282, 0.459, 12.1], [2.979, 0.454, 11.2], [10.106, 0.745, 12.315], [8.778, 4.847, 6.184], [7.609, 7.619, 10.358], [7.301, 9.563, 6.724], [8.658, 9.953, 5.945], [2.405, 3.136, 14.27], [3.702, 5.782, 12.288], [10.303, 7.266, 7.11], [7.26, 1.768, 11.193], [10.142, 0.188, 8.04], [4.367, 7.405, 7.414], [1.049, 3.856, 13.83], [7.586, 9.566, 8.326], [0.325, 8.695, 6.456], [10.347, 1.604, 8.807], [0.586, 2.57, 6.181], [0.253, 3.256, 12.486], [6.732, 8.081, 6.321], [6.461, 8.06, 16.285], [4.883, 7.644, 10.284], [8.517, 9.571, 21.675], [5.018, 6.849, 21.875], [1.518, 8.323, 23.26], [10.225, 5.415, 19.927], [3.26, 1.927, 23.684], [10.264, 0.486, 22.154], [5.011, 4.319, 21.678], [10.264, 5.735, 22.161], [3.46, 3.057, 19.363], [5.02, 8.322, 23.265], [3.296, 0.304, 19.954], [6.731, 0.325, 20.006], [6.766, 0.485, 22.162], [5.918, 10.165, 14.651], [6.764, 1.924, 23.689], [5.286, 2.278, 13.87], [10.268, 9.618, 23.628], [1.516, 6.848, 21.872], [5.177, 10.39, 17.796], [8.463, 4.043, 19.602], [1.514, 1.599, 21.868], [2.218, 7.645, 12.662], [8.512, 3.071, 23.265], [10.267, 6.499, 18.104], [8.57, 0.235, 18.033], [4.906, 5.3, 14.51], [5.02, 9.551, 19.615], [6.557, 8.317, 19.446], [1.512, 3.07, 23.262], [6.771, 9.618, 23.638], [9.868, 6.096, 16.22], [6.689, 3.019, 19.409], [3.267, 7.178, 23.684], [3.502, 7.869, 16.791], [5.143, 2.697, 17.021], [5.046, 4.309, 19.543], [10.302, 1.432, 18.413], [5.484, 3.594, 15.248], [10.264, 1.924, 23.685], [3.266, 5.735, 22.159], [8.517, 6.849, 21.874], [1.695, 9.478, 19.558], [1.594, 3.986, 19.484], [8.514, 1.602, 21.872], [9.067, 4.265, 16.192], [1.341, 2.678, 17.913], [3.27, 9.621, 23.636], [10.269, 7.176, 23.689], [10.206, 2.801, 19.886], [8.334, 9.472, 19.546], [5.023, 9.569, 21.679], [5.016, 1.598, 21.875], [8.895, 7.877, 18.545], [8.519, 8.322, 23.262], [6.765, 5.734, 22.163], [4.941, 5.703, 18.079], [1.591, 5.346, 17.988], [3.265, 0.485, 22.158], [6.755, 4.367, 23.639], [1.522, 9.57, 21.675], [10.267, 10.453, 20.008], [5.012, 3.073, 23.264], [6.821, 5.468, 20.068], [1.4, 0.148, 18.019], [4.663, 9.243, 15.982], [8.506, 4.321, 21.681], [6.769, 7.175, 23.69], [1.512, 4.32, 21.678], [3.088, 6.728, 18.287], [10.257, 4.367, 23.635], [3.261, 4.37, 23.636], [3.484, 8.258, 19.584], [4.694, 7.859, 14.137], [8.833, 2.763, 17.624], [6.334, 0.633, 12.716], [4.394, 3.563, 10.982], [8.222, 9.846, 13.18], [1.962, 10.034, 13.781], [8.401, 5.248, 17.995], [9.176, 5.142, 11.0], [3.209, 1.471, 17.8], [6.868, 6.837, 17.988], [6.893, 8.406, 14.144], [1.199, 7.817, 18.614], [3.487, 0.414, 15.947], [9.114, 9.621, 10.468], [1.959, 9.729, 11.163], [3.225, 5.478, 20.069], [3.259, 1.209, 14.032], [6.774, 1.483, 17.976]]}, "run_times": ["melt and quench of 2 cells with the learned potential PET-MAD, 64 runs (162 atoms): 2,003 to 5,338 s each on 4 vCPUs (AMD EPYC, Intel Xeon).", "r²SCAN relaxation, 128 runs (162 atoms): 145 to 901 s each on 16 vCPUs (AMD EPYC, Intel Xeon).", "HSE06 single point, 4 runs (162 atoms): 586 to 920 s each on 16 vCPUs (AMD EPYC, Intel Xeon)."]}